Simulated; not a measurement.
{"formula": "Rb2Pt(CN)4", "space_group": "Imma", "property": "point defect", "of": {"defect": "Sr on Rb's site", "site": ["Rb", "4e", 0, 0.25, 0.7221]}, "method": {"name": "DD-RSH-CAM supercell at one k-point, with the atoms held where r²SCAN left them after a search in PBEsol, and corrected for its size", "program": "VASP 6.6.1, with our DFT code for the band gap and the permittivities, and pydefect 0.10.1 for the correction", "known_error": "Seventeen donors' levels were 0.19 eV from measured ones on average, but the six deeper than 0.1 eV were 0.4 off and the worst 1.7."}, "notes": ["Charges from +1 to −1 were calculated, in a supercell of 66 atoms whose images lie 11.2 Å apart. There, at one mean-value k-point, away from Γ, VASP relaxed eleven defect structures with PBEsol, and then, with r²SCAN, the best at each charge that the defect held. A relaxation stops, often at its first step in the second functional, once it is predicted to gain under 4 meV more in the first or 8 meV in the second, and that gain is counted. One that runs out of steps may have up to 50 meV left. The size correction (after Kumagai and Oba) uses a static permittivity of 4.6 to 5.6 by axis. Of two sites it is on the one that is lowest at a charge of +1, by 0.63 eV in PBEsol. Its other charges were started only there, and on another site its levels may differ.", "The remaining notes are on the crystal's structure and ground state.", "The gap in r²SCAN is typically 20 to 30% too narrow, by our tests.", "With spin–orbit coupling a gap in r²SCAN is usually too narrow, so it needn't be nearer the real one than the gap without."], "caution": "Some of these results are doubtful; see the notes after them.", "values": {"stable_charges": null, "transition_levels": null}, "structure": {"cell": {"a": 7.435, "b": 11.167, "c": 11.184}, "sites": [["Rb", "4a", 0, 0, 0], ["Rb", "4e", 0, 0.25, 0.7221], ["Pt", "4c", 0.25, 0.25, 0.25], ["C", "8g", 0.25, 0.0727, 0.25], ["C", "8i", 0.2373, 0.25, 0.0733], ["N", "8g", 0.25, 0.5315, 0.25], ["N", "8i", 0.2206, 0.25, 0.9699]], "relaxed_in": "r²SCAN", "starting_structure": "a measured one from the Crystallography Open Database"}, "ground_state": {"method": "r²SCAN", "program": "our DFT code", "energy_above_hull_meV_per_atom": 0, "magnetic_order": "none"}, "notes_on_the_results": {"notes": ["VASP then ran DD-RSH-CAM on two of the defect's structures and on the perfect cell, with the atoms held. Those are the states that were stable in r²SCAN or might become so, and the hybrid hasn't tested any other charge. The valence-band top is the perfect cell's highest level, moved by r²SCAN's step from its k-point to the true top, and the gap of 5.9 eV is DD-RSH-CAM's by our DFT code. These values leave out spin–orbit coupling, which narrows the ground state's gap by 0.19 eV. DD-RSH-CAM's share of exact exchange falls from 100% at short range to 39% at long range, which is the inverse of the crystal's electronic permittivity, and is half way between at 0.4 Å. Where a band edge is made of d levels whose shell isn't full, DD-RSH-CAM's gap can be far too wide: by 1 to 3 eV in the monoxides from MnO to NiO (Liu et al., 2020, J. Phys.: Condens. Matter 32, 015502). In our tests it is 0.7 eV too wide in TiO₂, whose shell is empty, and in LiCoO₂, whose cobalt has no moment, it is 6.5 eV where HSE06 gives 4.2.", "Its levels in DD-RSH-CAM aren't settled, since at a charge of 0 a carrier has a wide orbital, which in so small a cell gains up to 0.6 eV too much by exchange with itself.", "Counting from the valence-band top, the study from r²SCAN's energies, in HSE06's gap of 3.5 eV, has (+1/0) at 3.10 eV. That puts (+1/0) 0.38 eV below HSE06's conduction-band bottom. That study's energy at a charge of 0 isn't plain r²SCAN's, whose self-interaction tends to spread a carrier. The trapped electron's energy is taken from its orbital, as calculated in the same structure without that carrier. Not all of that study's levels are settled.", "These further numbers aren't settled. By DD-RSH-CAM's own states, at +1 and 0, (+1/0) lies 0.30 eV below the conduction-band bottom. The energy of so spread an electron depends on the cell. At its one k-point, the perfect crystal's lowest empty level lies 0.34 eV above the conduction-band bottom, and the electron gains up to 0.61 eV by exchange with itself."]}, "run_times": {"this_property": ["Our DFT code, r²SCAN DFPT permittivity and Born charges with their ground state (22 atoms, 32 k-points, further k-points of its own for the field's response): 46 s on 16 vCPUs (AMD EPYC).", "Our DFT code, RPA@r²SCAN dielectric matrix at one q-point with its ground state (22 atoms, 3 k-points, 1,937 empty bands, 150 eV screening cutoff): 67 s on 16 vCPUs (AMD EPYC).", "Our DFT code, DD-RSH-CAM single point (22 atoms, 3×3×3 k-mesh): 86 s on 16 vCPUs (AMD EPYC).", "Our DFT code, DD-RSH-CAM's screened stand-in single point with band energies (22 atoms, 3×3×3 k-mesh, bands at 1 k-point): 98 s on 16 vCPUs (AMD EPYC).", "Our DFT code, HSE06 single point with band energies (22 atoms, 3×3×3 k-mesh, bands at 1 k-point): 1.8 min on 16 vCPUs (AMD EPYC).", "Our DFT code, r²SCAN single point with band energies (22 atoms, 45 k-points, bands at 4 k-points): 14 s on 4 vCPUs (AMD EPYC).", "Our DFT code, r²SCAN DFPT Γ-point phonons, permittivity and Born charges with their ground state (22 atoms, 32 k-points, further k-points of its own for the field's response): 7 s on one H100 GPU.", "pydefect, finite-size charge corrections, 17 runs: 2 s each on 4 vCPUs (AMD EPYC), summing to 34 s.", "Its runs, timed or not, include those on the perfect crystal, and the semilocal search for the defect's structures."]}}